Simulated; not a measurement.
{"formula": "Al4SnSe7", "space_group": "Pc", "property": "point defect", "of": {"defect": "interstitial H"}, "method": {"name": "DD-RSH-CAM supercell at one k-point, with the atoms held where r²SCAN+rVV10 left them after a search in PBEsol, and corrected for its size", "program": "VASP 6.6.1, with our DFT code for the band gap and the permittivities, and pydefect 0.10.1 for the correction", "known_error": "Hydrogen's levels were 0.13 eV from measured ones on average in eight semiconductors, though in wide gaps it came out deep where a shallow state is also seen."}, "notes": ["Charges from +1 to −1 were calculated, in a supercell of 48 atoms whose images lie 10.1 Å apart. There, at one mean-value k-point, away from Γ, VASP relaxed eleven defect structures with PBEsol, and then, with r²SCAN+rVV10, the best at each charge that the defect held. A relaxation stops, often at its first step in the second functional, once it is predicted to gain under 4 meV more in the first or 8 meV in the second, and that gain is counted. One that runs out of steps may have up to 50 meV left. The size correction (after Kumagai and Oba) uses a static permittivity of 7.3 to 19.4 by axis.", "VASP then ran DD-RSH-CAM on four of the defect's structures and on the perfect cell, with the atoms held. Those are the states that were stable in r²SCAN or might become so, and the hybrid hasn't tested any other charge. The valence-band top is the perfect cell's highest level, moved by r²SCAN's step from its k-point to the true top, and the gap of 3.6 eV is DD-RSH-CAM's by our DFT code. These values leave out spin–orbit coupling, which narrows the ground state's gap by 0.07 eV. DD-RSH-CAM's share of exact exchange falls from 100% at short range to 18% at long range, which is the inverse of the crystal's electronic permittivity, and is half way between at 0.4 Å.", "Only its likeliest places were calculated, so a lower one may have been missed. Only the nearest neighbours are listed, so longer bonds may be left out.", "The remaining notes are on the crystal's structure and ground state.", "The gap in r²SCAN+rVV10 is typically 20 to 30% too narrow, by our tests."], "values": {"host_band_gap_eV": 3.65, "stable_charges": [1, -1], "transition_levels": [{"charges": "+1/-1", "above_valence_band_eV": 2.06, "below_conduction_band_eV": 1.58}]}, "structure": {"cell": {"a": 7.597, "b": 6.685, "c": 13.022, "beta": 106.45}, "sites": [["Al", "2a", 0, 0.0598, 0], ["Al", "2a", 0.2489, 0.4235, 0.5067], ["Al", "2a", 0.3708, 0.2467, 0.2404], ["Al", "2a", 0.5041, 0.0722, 0.0025], ["Sn", "2a", 0.8457, 0.3657, 0.1917], ["Se", "2a", 0.0914, 0.0582, 0.1922], ["Se", "2a", 0.2144, 0.2437, 0.9266], ["Se", "2a", 0.3669, 0.4165, 0.693], ["Se", "2a", 0.4807, 0.2654, 0.4364], ["Se", "2a", 0.6058, 0.053, 0.1946], ["Se", "2a", 0.7304, 0.2618, 0.9534], ["Se", "2a", 0.958, 0.2732, 0.4354]], "relaxed_in": "r²SCAN+rVV10", "starting_structure": "a guess, made by putting other elements into another crystal's structure, and relaxing or resizing it with learned potentials"}, "ground_state": {"method": "r²SCAN+rVV10", "program": "our DFT code", "energy_above_hull_meV_per_atom": 0, "magnetic_order": "none"}, "notes_on_the_results": {"notes": ["As the Fermi level rises through the gap, the defect's charge goes from +1 to −1. (+1/−1) lies 2.06 eV above the valence-band top and 1.58 eV below the conduction-band bottom. It takes more than one electron at once (negative U), and there the charge 0 lies 0.60 eV higher.", "Counting from the valence-band top, the study from r²SCAN+rVV10's energies, in HSE06's gap of 3.2 eV, has (+1/−1) at 1.62 eV. That puts (+1/−1) 1.59 eV below HSE06's conduction-band bottom.", "At a charge of +1, it has 1 Se at 1.49 Å. At a charge of −1, it has 2 Al at 1.83 to 2.11 Å and 1 Sn at 2.06 Å, and one Sn atom has moved 0.8 Å towards it."]}, "run_times": {"this_property": ["Our DFT code, r²SCAN DFPT permittivity and Born charges with their ground state (24 atoms, 24 k-points, further k-points of its own for the field's response): 96 s on 16 vCPUs (AMD EPYC).", "Our DFT code, RPA@r²SCAN dielectric matrix at one q-point with its ground state (24 atoms, 2 k-points, 2,646 empty bands, 100 eV screening cutoff): 3.0 min on 16 vCPUs (AMD EPYC).", "Our DFT code, DD-RSH-CAM single point (24 atoms, 18 k-points): 3.3 min on 32 vCPUs (AMD EPYC).", "Our DFT code, DD-RSH-CAM's screened stand-in single point with band energies (24 atoms, 18 k-points, bands at 5 k-points): 4.8 min on 32 vCPUs (AMD EPYC).", "Our DFT code, r²SCAN single point (24 atoms, 18 k-points): 26 s on 4 vCPUs (AMD EPYC).", "Our DFT code, r²SCAN single point (24 atoms, 72 k-points): 26 s on 16 vCPUs (AMD EPYC).", "Our DFT code, r²SCAN single point with band energies, 5 runs (24 atoms): from 15 s (18 k-points, bands at 8 k-points) to 51 s (18 k-points, bands at 69 k-points) on 16 vCPUs (AMD EPYC), summing to 2.4 min.", "Our DFT code, HSE06 single point with band energies (24 atoms, 18 k-points, bands at 5 k-points): 4.8 min on 32 vCPUs (AMD EPYC).", "Our DFT code, r²SCAN DFPT Γ-point phonons, permittivity and Born charges with their ground state (24 atoms, 18 k-points, further k-points of its own for the field's response): 2.7 min on 16 vCPUs (AMD EPYC).", "Our DFT code, r²SCAN DFPT Γ-point phonons with their ground state (24 atoms, 60 k-points): 3.5 min on 16 vCPUs (AMD EPYC).", "pydefect, finite-size charge corrections, 20 runs: 2 to 4 s each on 4 vCPUs, summing to 47 s.", "Its runs, timed or not, include those on the perfect crystal, and the semilocal search for the defect's structures."]}}